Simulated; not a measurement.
{"formula": "Cu3PSe2S2", "space_group": "Pmn2_1", "property": "electric field gradients and quadrupole couplings", "method": {"name": "r²SCAN", "program": "dft", "known_error": "In our tests on 74 crystals, 83 quadrupole couplings of various elements lay typically 10% from the measured ones, and within 25% four times in five, though small ones can be far off."}, "notes": ["The gradients are for atoms at rest. Vzz is the tensor's principal value of largest size. A coupling is the size of eQVzz/h, for the isotope's tabulated quadrupole moment Q (Stone, IAEA, INDC(NDS)-0833, 2021). A site's number counts its element's sites in the structure's order.", "The remaining notes are on the crystal's structure and ground state.", "r²SCAN puts Cu's and Ag's filled d levels too high, so such a compound's gap is typically 0.6 to 1.1 eV too narrow, and can close."], "structure": {"cell": {"a": 7.371, "b": 6.509, "c": 6.238}, "sites": [["Cu", "2a", 0, 0.1721, 0], ["Cu", "4b", 0.2476, 0.3406, 0.4621], ["P", "2a", 0, 0.8188, 0.492], ["Se", "2a", 0, 0.1435, 0.6127], ["Se", "2a", 0, 0.8241, 0.1311], ["S", "4b", 0.2348, 0.6623, 0.6016]], "relaxed_in": "r²SCAN", "starting_structure": "a calculated one from the Materials Project"}, "values": {"sites": {"Cu1": {"Vzz_1e21_V_per_m2": 2.03, "asymmetry": 0.58, "Vzz_axis": "at 57° to its shortest bond (to S)", "isotope": "63Cu", "quadrupole_coupling_size_MHz": 10.8, "highest_NQR_line_MHz": 5.68}, "Cu2": {"Vzz_1e21_V_per_m2": 2.76, "asymmetry": 0.68, "Vzz_axis": "at 80° to its shortest bond (to S)", "isotope": "63Cu", "quadrupole_coupling_size_MHz": 14.7, "highest_NQR_line_MHz": 7.88}, "P": {"Vzz_1e21_V_per_m2": -0.8, "asymmetry": 0.24}, "Se1": {"Vzz_1e21_V_per_m2": 44.2, "asymmetry": 0.23}, "Se2": {"Vzz_1e21_V_per_m2": 45.4, "asymmetry": 0.13}, "S": {"Vzz_1e21_V_per_m2": 17.2, "asymmetry": 0.04, "isotope": "33S", "quadrupole_coupling_size_MHz": 28.8, "highest_NQR_line_MHz": 14.4}}}, "ground_state": {"method": "r²SCAN", "program": "dft", "energy_above_hull_meV_per_atom": 18, "magnetic_order": "none"}, "notes_on_the_results": {"notes": ["By Löwdin's projections, Cu1's d orbitals hold 9.80 electrons, and dxy + dx²−y² − (dxz + dyz)/2 − dz² is +0.01, with z along the axis of Vzz; Cu2's d orbitals hold 9.79 electrons, and dxy + dx²−y² − (dxz + dyz)/2 − dz² is +0.01, with z along the axis of Vzz. These counts move charge from anions to cations, so they compare only between sites with like neighbours, and to about 0.03 electron. A positive imbalance makes Vzz more positive, but uneven p orbitals, which aren't counted, often outweigh it."]}, "run_times": {"this_property": ["r²SCAN single point with electric field gradients (16 atoms, 128 k-points): 27 s on 4 vCPUs (AMD EPYC).", "r²SCAN single point (16 atoms, 128 k-points): 36 s on 4 vCPUs (AMD EPYC).", "Together these used 4.2 vCPU-minutes."]}}